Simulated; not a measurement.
{"formula": "Sr3Cr2HfO9", "space_group": "C2", "property": "orbital make-up of the electronic states", "method": {"name": "r²SCAN+U (U = 1 eV on Cr), with Löwdin's projections of the states", "program": "our DFT code", "known_error": "In our tests on eleven compounds of Cr to Ni, VASP's U, which acts on other orbitals than our DFT code's, gave the d states 1 to 9 points more of the valence edge, in one made the lowest empty state another band's, and moved the d states' centre up by up to 0.4 eV and the anion's p down by up to 0.6 in the five where those were compared, while another choice of orbitals often changes a share by 10 to 60% of itself."}, "notes": ["Our DFT code projects the states on free atoms' orbitals, made orthogonal by Löwdin's method, and our own script averages over energy, so counts and shares are approximate.", "A shell's centre is the mean energy of the middle 80% of its filled states, over all its element's atoms, and its marks are the means around their 10% and 90% points. Its count includes its share of the bonds, so a formally empty shell has one too.", "What a shell has below the lowest energy that is counted, as in the 2s bands of N, O and F, is left out, so its count can be short.", "Energies are from the valence-band top, and states are counted down to −12 eV. A shell may have gaps between its marks, so its centre is a mean and needn't be a level. Weight in a distant band can pull a mark far out, and the centre too.", "The U lowers the filled states of the shell that it acts on and raises the empty ones, so these figures depend on its size.", "The shares of the highest filled and the lowest empty state are means over any states that are degenerate with them. Those within 0.3 eV can differ, since a flatter band nearby can outweigh that state.", "The rest of the states lies in shells that aren't named, such as most elements' outer s, or in no orbital, as between the atoms. Most metals' empty p shells aren't projected on, so their neighbours' counts and shares take in part of that weight.", "The empty d shell of Sr is projected on for the shares, and not for the counts.", "The d shell of Sr is wide enough to take in part of the neighbours' states, so its weight in the filled states can be too high.", "These states are calculated without spin–orbit coupling, which would split Hf 5d.", "The remaining notes are on the crystal's structure and ground state.", "r²SCAN+U can choose the wrong magnetic order, or give one to a crystal that really has none.", "With a U, an order of the d orbitals can distort a crystal far more than it really does."], "caution": "The crystal's structure or ground state is in some doubt; see the notes after the results.", "values": {"filled_shells": {"Cr 3d": {"electrons_per_atom": 3.9, "centre_eV": -3.28, "lower_mark_eV": -5.1, "upper_mark_eV": -0.3}, "Hf 5d": {"electrons_per_atom": 1.9, "centre_eV": -3.72, "lower_mark_eV": -5.1, "upper_mark_eV": -1.9}, "O 2p": {"electrons_per_atom": 5.1, "centre_eV": -2.76, "lower_mark_eV": -4.9, "upper_mark_eV": -0.9}}, "shares_within_0.3_eV_of_the_valence_band_top_percent": {"O 2p": 51, "Cr 3d": 43, "Sr 4d": 3, "the rest": 3}, "shares_within_0.3_eV_of_the_conduction_band_bottom_percent": {"Cr 3d": 63, "O 2p": 29, "Sr 4d": 3, "Hf 5d": 1, "the rest": 3}, "shares_of_the_highest_filled_state_percent": {"O 2p": 52, "Cr 3d": 42, "Sr 4d": 2, "the rest": 4}, "shares_of_the_lowest_empty_state_percent": {"Cr 3d": 66, "O 2p": 26, "Sr 4d": 4, "Hf 5d": 1, "the rest": 4}}, "structure": {"cell": {"a": 9.531, "b": 5.564, "c": 6.796, "beta": 90.85}, "sites": [["Sr", "2a", 0, 0, 0], ["Sr", "4c", 0.1678, 0.4987, 0.676], ["Cr", "4c", 0.1651, 0.4965, 0.159], ["Hf", "2b", 0, 0.9991, 0.5], ["O", "2a", 0, 0.5066, 0], ["O", "4c", 0.0831, 0.2533, 0.3213], ["O", "4c", 0.0843, 0.7372, 0.3237], ["O", "4c", 0.1772, 0.0004, 0.6743], ["O", "4c", 0.2483, 0.2617, 0.0014]], "relaxed_in": "r²SCAN+U (U = 1 eV on Cr)", "starting_structure": "a calculated one from the Alexandria database"}, "ground_state": {"method": "r²SCAN+U", "program": "our DFT code", "energy_above_hull_meV_per_atom": 33, "magnetic_order": "antiferromagnetic"}, "notes_on_the_results": {"notes": ["The remaining notes are on the crystal's structure and ground state.", "The crystal's relaxation began in space group P-3m1 with 15 atoms in the primitive cell, and didn't keep that symmetry.", "The electrons with a U may settle in several states, and this is the lowest that a search found in this cell.", "In our tests on oxides of tetravalent or pentavalent Cr, so narrow a gap in r²SCAN with a U was typically a quarter of HSE06's. So it may be several times too narrow, though the only one that we could set against measurement was too wide."]}, "run_times": {"this_property": ["Our DFT code, r²SCAN+U single point with density of states, 2 runs (30 atoms, 96 k-points, 539-point k-mesh for the density of states, spin-polarised): 8.8 to 9.1 min each on 16 vCPUs (AMD EPYC).", "Of these, the runs added for the analysis of the shells (methods run: r²SCAN+U) used 2.3 vCPU-hours.", "Of these, the runs added for the analysis of the band edges (methods run: r²SCAN+U) used 2.4 vCPU-hours.", "A calculation may also rest on runs that weren't added for it."]}}